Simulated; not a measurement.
{"formula": "Pt3Au", "space_group": "R-3m", "property": "electric field gradients and quadrupole couplings", "method": {"name": "r²SCAN", "program": "dft", "known_error": "These runs use's own PAW data, which differ from the ground state's."}, "notes": ["The gradients are for atoms at rest. Vzz is the tensor's principal value of largest size. A coupling is the size of eQVzz/h, for the isotope's tabulated quadrupole moment Q (Stone, IAEA, INDC(NDS)-0833, 2021). A site's number counts its element's sites in the structure's order.", "Spin–orbit coupling is left out, which can move the gradients at and beside Pt and Au. In our tests it moved some heavy elements' by next to nothing, and Bi's in Bi₂Se₃ by over half."], "values": {"sites": {"Pt1": {"Vzz_1e21_V_per_m2": -2.02, "asymmetry": 0.0}, "Pt2": {"Vzz_1e21_V_per_m2": -6.09, "asymmetry": 0.0}, "Au": {"Vzz_1e21_V_per_m2": -1.29, "asymmetry": 0.0, "Vzz_axis": "along c", "isotope": "197Au", "quadrupole_coupling_size_MHz": 17.1, "highest_NQR_line_MHz": 8.55}}}, "structure": {"cell": {"a": 2.796, "c": 27.986}, "sites": [["Pt", "3a", 0, 0, 0], ["Pt", "6c", 0, 0, 0.2517], ["Au", "3b", 0, 0, 0.5]], "relaxed_in": "r²SCAN", "starting_structure": "a calculated one from the Alexandria database"}, "ground_state": {"method": "r²SCAN", "program": "dft", "energy_above_hull_meV_per_atom": 30, "magnetic_order": "none"}, "notes_on_the_results": {"notes": ["By Löwdin's projections in the DFT code, Au's d orbitals hold 9.72 electrons, and dxy + dx²−y² − (dxz + dyz)/2 − dz² is +0.02, with z along the axis of Vzz. These counts move charge from anions to cations, so they compare only between sites with like neighbours, and to about 0.03 electron. A positive imbalance makes Vzz more positive, but uneven p orbitals, which aren't counted, often outweigh it.", "The gradient at Pt1 and Pt2 is what is left of large parts that cancel.", "The gradient at Au is less sure than the known error says. Those of linear gold(I) were 11 to 38% too small, and those of square-planar gold(III) up to 1.9 mm/s off, most of all where the measured one is near zero.", "At Pt1 and Pt2, a coarser mesh of k-points may change the gradient by up to a quarter, or by 0.04 × 10²¹ V/m² where it is small.", "We haven't compared a gradient at Pt1 and Pt2 with measurement, so the known error doesn't cover it."]}, "run_times": {"this_property": ["r²SCAN single point with electric field gradients (4 atoms, 16,000 k-points): 4.5 min on 4 vCPUs (Intel Xeon).", "r²SCAN single point with electric field gradients on a coarser k-mesh as a check (4 atoms, 6,912 k-points): 45 s on 4 vCPUs (Intel Xeon).", "r²SCAN single point (4 atoms, 3,456 k-points): 28 s on 4 vCPUs (AMD EPYC).", "Together these used 23 vCPU-minutes."]}}